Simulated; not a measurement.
{"formula": "Ti2Ge3Si", "space_group": "C222_1", "property": "surface energy and work function", "of": {"face": "(1 3 0)", "termination": "Ti2Ge3Si, with Ti2Ge3Si at 1.22 Å beneath it as cut"}, "method": {"name": "r²SCAN on a slab", "program": "dft", "known_error": "In our r²SCAN tests, work functions were 0.2 eV too low on average and up to 0.7 (37 faces of 16 crystals), and five elements' mean surface energies within 21% of measurement; compounds' are untested."}, "notes": ["The surface stress is rough: in our test on one face of a metal, it went from 0.8 to 1.9 N/m with the mesh and the thickness.", "The cut breaks 18.7 Ti–Ge (2.60 to 2.90 Å), 8.0 Ti–Si (2.60 to 2.86 Å), 8.0 Ti–Ti (3.27 to 3.30 Å), 5.4 Ge–Ge (2.64 to 2.83 Å) and 5.4 Ge–Si (2.84 to 2.86 Å) bonds per nm², for the two new faces together.", "The slab is bare and stoichiometric. A learned potential (PET-OMat) chose its cut and starting positions, from which r²SCAN relaxed it. A reconstruction may have been missed, and no other thickness was tried."], "structure": {"cell": {"a": 4.967, "b": 8.526, "c": 8.701}, "sites": [["Ti", "4a", 0.2468, 0, 0], ["Ti", "4b", 0, 0.2484, 0.25], ["Ge", "4b", 0, 0.5824, 0.25], ["Ge", "8c", 0.2443, 0.1661, 0.5032], ["Si", "4b", 0, 0.9156, 0.25]], "relaxed_in": "r²SCAN", "starting_structure": "an ordered model of a disordered alloy, made by putting other elements into a structure from the Materials Project or the Crystallography Open Database and relaxing it with the learned potential PET-OMat", "slab": {"atoms": 60, "thickness_A": 12.3, "surface_cell": {"a": 8.58, "b": 8.7, "gamma": 90.0}}}, "values": {"surface_energy_J_per_m2": 1.43, "work_function_eV": 4.21, "tensile_surface_stress_averaged_over_directions_N_per_m": 1.0, "outer_atoms_move_out_from_slab_middle_A": {"Ge": 0.01, "Ti": -0.15, "Si": -0.16}}, "ground_state": {"method": "r²SCAN", "program": "dft", "energy_above_hull_meV_per_atom": 77, "magnetic_order": "none"}, "notes_on_the_results": {"notes": ["Another cut of this face gives 1.49 J/m²."]}, "run_times": {"this_property": ["The learned potential PET-OMat, first guess at the structure, which DFT may not use (12 atoms): 16 s on 4 vCPUs (AMD EPYC).", "The learned potential PET-OMat, screening and relaxations of candidate slabs, 4 runs (at most 112 atoms): from 29 s (1 face) to 2.8 min (16 faces) on 16 vCPUs, summing to 5.2 min.", "r²SCAN relaxation in a fixed cell, 4 runs (cell with vacuum): from 88 s (36 atoms, 40 k-points, 8 steps) to 3.1 min (60 atoms, 25 k-points, 7 steps) on 16 vCPUs (AMD EPYC), summing to 8.4 min.", "r²SCAN single point, 7 runs: from 18 s (12 atoms, 968 k-points) to 2.0 min (60 atoms, 49 k-points, cell with vacuum) on 16 vCPUs (AMD EPYC), summing to 8.3 min.", "Together these used 5.9 vCPU-hours.", "These runs were for 4 cuts of its faces together."]}}